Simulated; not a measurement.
{"formula": "KMgAsSe3", "space_group": "P2_1/m", "property": "refractive index and optical absorption", "method": {"name": "r²SCAN+rVV10 by independent particles, moved to HSE06's gap, without excitons, local fields, phonons or spin–orbit coupling", "program": "dft", "known_error": "In our tests on 54 crystals with direct gaps over 1.2 eV, it missed the refractive index measured below the gap by 3% on average, while Abbe numbers were about a quarter too high, and absorption near the edge was often only half the measured."}, "notes": ["The onsets share the error of HSE06's gap. In our tests on 150 semiconductors to which it gave 1 to 4 eV, HSE06 missed the measured gap by 0.3 eV on average, and was up to about 1 eV too narrow in ionic ones.", "Coordinates of k are in the reciprocal axes of the conventional cell.", "The remaining notes are on the crystal's structure and ground state.", "The gap in r²SCAN+rVV10 is typically 20 to 30% too narrow, by our tests."], "caution": "Some of these results are doubtful; see the notes after them.", "values": {"refractive_index_at_long_wavelengths": 2.8, "electronic_permittivity": 7.83, "refractive_index_at_589_nm": 3.5, "refractive_index_at_589_nm_by_polarisation": {"at 4° from c": 2.67, "nearly perpendicular to the bc plane": 3.55, "along b": 4.15}, "birefringence_at_long_wavelengths": 0.663, "birefringence_at_589_nm": 1.481, "abbe_number": null, "onset_of_direct_absorption_at_1_per_μm_eV": 2.02, "onset_above_band_gap_eV": 0.4, "onset_of_direct_absorption_at_10_per_μm_eV": 2.37, "direct_absorption_at_589_nm_per_μm": 2.6, "efficiency_of_an_ideal_solar_cell_0.5_μm_thick_by_direct_absorption_percent": 16.8}, "structure": {"cell": {"a": 8.772, "b": 4.058, "c": 9.771, "beta": 107.93}, "sites": [["K", "2e", 0.2172, 0.25, 0.249], ["As", "2e", 0.6691, 0.25, 0.109], ["Mg", "2e", 0.1005, 0.25, 0.6179], ["Se", "2e", 0.1261, 0.25, 0.8883], ["Se", "2e", 0.5401, 0.25, 0.8539], ["Se", "2e", 0.7917, 0.25, 0.4789]], "relaxed_in": "r²SCAN+rVV10", "starting_structure": "a guess, made by putting other elements into a known structure and scaling its cell"}, "ground_state": {"method": "r²SCAN+rVV10", "program": "dft", "energy_above_hull_meV_per_atom": 66, "magnetic_order": "none"}, "notes_on_the_results": {"notes": ["Every transition is moved up by 0.40 eV, which makes the least direct gap 1.99 eV, as in HSE06. The band gap in HSE06 is 1.62 eV, and without phonons nothing is absorbed between the two.", "The transition across r²SCAN+rVV10's least direct gap, at the zone-boundary point k = (0.5, 0, 0), is allowed: its Kane energy 2|p|²/m is 1.39 eV, as a mean over polarisations.", "Some polarisation reaches 1 per μm at 1.99 eV, and at 2.54 eV all of them do, a spread of 0.55 eV. The first polarisation lies nearly perpendicular to the bc plane and the last at 7° from c, 86° apart.", "Up to 9 eV, the mean ε₂, smoothed by 0.1 eV, has peaks of 8.8 at 2.6 eV, 12 at 3.8 eV and 5.9 at 7.1 eV.", "Light of 589 nm lies above the direct gap, so the index there is the real part of a complex one, which we haven't tested and which can change fast with the wavelength. The mean index rises by 0.5328 from 656 to 486 nm, for an Abbe number of 4.7, which doesn't count, since the crystal absorbs at or near those wavelengths.", "Sunlight (AM1.5G) offers 24.9 mA/cm² above the band gap of 1.62 eV, of which a film 500 nm thick on a mirror, with no reflection at its front, absorbs 14.0 by direct transitions. With only the radiative loss of a perfect absorber with that gap, a film's efficiency would be 16.8%. With so indirect a gap a real film also absorbs with a phonon's help, as silicon does, and could be far more efficient."]}, "run_times": {"this_property": ["HSE06 single point with band energies (12 atoms, 48 k-points, bands at 6 k-points): 17 s on 16 vCPUs (AMD EPYC).", "r²SCAN+rVV10 single point with independent-particle optics (12 atoms, 48 k-points, 142 bands, k·p interpolation between the k-points): 1.9 min on 4 vCPUs (Intel Xeon).", "r²SCAN+rVV10 single point with independent-particle optics (12 atoms, 48 k-points, 1 k-point for the optics, 23 empty bands): 36 s on 4 vCPUs (Intel Xeon).", "Together these used 15 vCPU-minutes."]}}